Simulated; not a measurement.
{"formula": "CoV3O8", "space_group": "P1", "property": "lattice thermal conductivity", "of": {"temperature_K": 300}, "method": {"name": "the phonons' Boltzmann equation by relaxation times, with three-phonon and isotope scattering but none by spins, and wave-like tunnelling between branches, on forces from r²SCAN+U", "program": "The DFT code and phono3py 4.13, with our own scripts for the force constants", "known_error": "In our tests near 300 K, some in PBEsol, crystals that were too anharmonic for this method or had imaginary modes came out at 0.3 to 4 times the measured value."}, "notes": ["The crystal is taken as perfectly ordered, and any mixing of its elements on one kind of site, as in a solid solution, would usually lower the conductivity, and greatly if their masses differ widely.", "The forces are those of the antiferromagnetic state that was calculated, at 0 K. Heat that the spins carry is left out, and so is their scattering of phonons. That scattering would lower the lattice's part, above all where the spins are disordered. In our test at 300 K, MnF₂, MnO and MnTe, and NiO and Fe₂O₃ with a U, came out at 0.7 to 1.4 times their measured conductivities, but Cr₂O₃ at 3.4 times.", "An element's sites are numbered in the order in which the structure lists them.", "Wavevectors q are in the reciprocal axes of the conventional cell.", "The remaining notes are on the crystal's structure and ground state.", "In our tests on oxides, the gap in r²SCAN with a U missed measured ones by 0.5 eV on average, and was about as often too wide as too narrow.", "r²SCAN+U can choose the wrong magnetic order, or give one to a crystal that really has none."], "caution": "Some of these results are doubtful; see the notes after them.", "values": {"conductivity_W_per_m_K": null}, "structure": {"cell": {"a": 5.721, "b": 5.799, "c": 7.907, "alpha": 89.77, "beta": 89.67, "gamma": 89.74}, "sites": [["Co", "1a", 0, 0, 0], ["V", "1a", 0.0654, 0.5022, 0.7488], ["V", "1a", 0.4976, -0.0134, 0.2528], ["V", "1a", 0.5682, 0.4857, 0.5003], ["O", "1a", 0.0223, 0.2957, 0.8906], ["O", "1a", 0.0504, 0.7608, 0.8366], ["O", "1a", 0.2278, 0.9835, 0.1771], ["O", "1a", 0.3449, 0.4632, 0.6534], ["O", "1a", 0.5346, 0.7514, 0.3948], ["O", "1a", 0.5432, 0.2445, 0.3671], ["O", "1a", 0.693, 0.9699, 0.0982], ["O", "1a", 0.8511, 0.4822, 0.5884]], "relaxed_in": "r²SCAN+U (U = 2.3 eV on Co and 1 eV on V)", "starting_structure": "a calculated one from the Alexandria database"}, "ground_state": {"method": "r²SCAN+U", "program": "dft", "energy_above_hull_meV_per_atom": 78, "magnetic_order": "antiferromagnetic"}, "notes_on_the_results": {"notes": ["The conductivity isn't settled, since the fitted force constants give imaginary phonons, among them one of 24i cm⁻¹ at q = (1/2, 0, 1/2) (in the Brillouin zone of P1), with 58% of its kinetic energy on O (22% on O6 and 16% on O5) and 33% on V (12% on V3 and 11% on V2), so the crystal may be unstable at 0 K in this method, though the error from the fit or the k-points can be as large in a soft mode.", "With the imaginary modes simply left out, phono3py gives 1.2 W/(m K) at 300 K, as a mean over directions, with principal values from 1.1 to 1.3. That is by relaxation times and tunnelling, and without four-phonon scattering. It may be far off, and counts as no value. In our test in DFT, five real crystals with modes of up to 110i cm⁻¹ came out at 0.3 to 1.9 times their measured conductivities.", "Its harmonic spectrum, by frozen waves, leaves it unsettled whether any mode is imaginary.", "The remaining notes are on the crystal's structure and ground state.", "The crystal lies 78 meV per atom above another structure of this formula, one from the Materials Project in space group Iba2."]}, "run_times": {"this_property": ["Drawing of randomly displaced supercells: 4 s on 4 vCPUs (Intel Xeon).", "r²SCAN+U single point, 146 runs (spin-polarised): from 30 s (72 atoms, 4 k-points) to 23 min (120 atoms, 4 k-points) on 16 vCPUs, summing to 5.9 h.", "PBEsol+U single point, 4 runs (24 atoms, spin-polarised): from 20 s to 38 s (both of those: 12 k-points, light settings) on 4 vCPUs (Intel Xeon), summing to 2.0 min.", "PBEsol+U single point (24 atoms, 96 k-points, spin-polarised): 52 s on 16 vCPUs (AMD EPYC).", "PBEsol+U search for the lowest filling of the orbitals, 2 runs (24 atoms, spin-polarised, light settings): 31 s (4 k-points) and 2.5 min (6 k-points) on 4 vCPUs (Intel Xeon).", "PBEsol+U relaxation, 3 runs (24 atoms, spin-polarised): from 31 s (36 k-points, 2 steps) to 75 s (36 k-points, 13 steps) on 16 vCPUs, summing to 2.6 min.", "PBEsol+U single point with band energies, 3 runs (24 atoms, 90 k-points, spin-polarised): from 54 s (bands at 45 k-points) to 1.7 min (bands at 148 k-points) on 16 vCPUs (AMD EPYC), summing to 3.8 min.", "PBEsol+U DFPT permittivity and Born charges with their ground state (24 atoms, 48 k-points, further k-points of its own for the field's response, spin-polarised): 3.0 min on 16 vCPUs (AMD EPYC).", "phono3py, harmonic phonons, after a fit of force constants to given forces (12 atoms, 847 q-points): 15 min on 16 vCPUs (AMD EPYC).", "phono3py, phonon Boltzmann transport by relaxation times with three-phonon scattering, after a fit of force constants to given forces (12 atoms, 847 q-points): 21 min on 16 vCPUs (AMD EPYC).", "Together these used 108 vCPU-hours."]}}